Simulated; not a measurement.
{"formula": "SrLaCuGaO5", "space_group": "Cm", "property": "band gap", "method": {"name": "HSE06, without phonons or spin–orbit coupling", "program": "dft", "known_error": "In our tests on nine magnetic oxides of copper, HSE06's gap was always wider than the measured one, by 1.4 eV on average."}, "notes": ["Excitations within a partly filled d shell can absorb light far below this gap.", "Coordinates of k are in the reciprocal axes of the conventional cell.", "The remaining notes are on the crystal's structure and ground state.", "r²SCAN can choose the wrong magnetic order, or give one to a crystal that really has none."], "values": {"band_gap_eV": 3.02, "gap_type": "indirect", "valence_top_at": "zone-boundary point k = (0.5, 0.5, 0)", "conduction_bottom_at": "zone-boundary point k = (1, 0, −0.5)", "least_direct_gap_eV": 3.7, "least_direct_gap_at": "zone-boundary point k = (0, 0, 0.5)", "sizes_of_the_largest_moments_within_atomic_spheres_μB": {"Cu": 0.68}}, "structure": {"cell": {"a": 7.674, "b": 16.535, "c": 5.326, "beta": 133.81}, "sites": [["Sr", "4b", 0, 0.1399, 0], ["La", "4b", 0.0341, 0.3531, 0.036], ["Cu", "4b", 0.0179, 0.2499, 0.5172], ["Ga", "2a", 0.0746, 0, 0.6159], ["Ga", "2a", 0.4412, 0, 0.475], ["O", "2a", 0.1321, 0, 0.0212], ["O", "2a", 0.3887, 0, 0.7805], ["O", "4b", 0.0595, 0.3998, 0.5238], ["O", "4b", 0.2655, 0.2452, 0.016], ["O", "4b", 0.2694, 0.2438, 0.5201], ["O", "4b", 0.444, 0.4015, 0.4168]], "relaxed_in": "r²SCAN", "starting_structure": "a calculated one from the Alexandria database"}, "ground_state": {"method": "r²SCAN", "program": "dft", "energy_above_hull_meV_per_atom": 10, "band_gap_eV": 0.7, "magnetic_order": "antiferromagnetic"}, "run_times": {"this_property": ["HSE06 single point with band energies (18 atoms, 32 k-points, bands at 4 k-points, spin-polarised): 98 s on 16 vCPUs (AMD EPYC)."]}}